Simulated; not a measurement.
{"formula": "C6H6N4O3Pb", "space_group": "P-1", "property": "refractive index and optical absorption", "method": {"name": "r²SCAN+rVV10 by independent particles, moved to HSE06's gap, without excitons, local fields, phonons or spin–orbit coupling", "program": "dft", "known_error": "In our tests on 54 crystals with direct gaps over 1.2 eV, it missed the refractive index measured below the gap by 3% on average, while Abbe numbers were about a quarter too high, and absorption near the edge was often only half the measured."}, "notes": ["Local fields would lower the index and the absorption most for light polarised perpendicular to its chains. If p, d or f levels of Pb form a band edge, spin–orbit coupling mixes them, which can brighten a weak or forbidden transition, though not one that parity forbids.", "The onsets share the error of HSE06's gap. In our tests on 150 semiconductors to which it gave 1 to 4 eV, HSE06 missed the measured gap by 0.3 eV on average, and was up to about 1 eV too narrow in ionic ones.", "Coordinates of k are in the reciprocal axes of the conventional cell.", "The remaining notes are on the crystal's structure and ground state.", "r²SCAN makes azides too stable beside N₂. So an azide can seem stable though the real one would release energy by giving off N₂.", "The gap in r²SCAN+rVV10 is typically 20 to 30% too narrow, by our tests."], "structure": {"cell": {"a": 6.864, "b": 7.92, "c": 8.559, "alpha": 87.19, "beta": 70.17, "gamma": 69.75}, "sites": [["Pb", "2i", 0.0627, 0.4114, 0.2236], ["C", "2i", 0.1636, 0.9075, 0.6363], ["C", "2i", 0.1626, 0.2216, 0.6051], ["C", "2i", 0.2291, 0.0339, 0.5339], ["C", "2i", 0.3257, 0.6893, 0.4183], ["C", "2i", 0.3478, 0.9822, 0.3655], ["C", "2i", 0.3972, 0.807, 0.3069], ["O", "2i", 0.0701, 0.2532, 0.7622], ["O", "2i", 0.1926, 0.343, 0.51], ["O", "2i", 0.2069, 0.1053, 0.017], ["N", "2i", 0.2088, 0.7389, 0.58], ["N", "2i", 0.21, 0.5351, 0.9174], ["N", "2i", 0.3157, 0.6284, 0.9093], ["N", "2i", 0.4226, 0.7165, 0.9025], ["H", "2i", 0.0662, 0.9442, 0.7672], ["H", "2i", 0.1612, 0.1453, 0.9207], ["H", "2i", 0.2842, 0.9754, -0.0049], ["H", "2i", 0.3615, 0.5504, 0.379], ["H", "2i", 0.4036, 0.0774, 0.283], ["H", "2i", 0.4917, 0.7609, 0.1775]], "relaxed_in": "r²SCAN+rVV10", "starting_structure": "a measured one from the Crystallography Open Database"}, "values": {"refractive_index_at_long_wavelengths": 1.93, "electronic_permittivity": 3.72, "refractive_index_at_589_nm": 1.99, "refractive_index_at_589_nm_by_polarisation": {"at 40° from a": 1.76, "at 28° from c": 1.95, "at 21° from b": 2.24}, "birefringence_at_long_wavelengths": 0.434, "birefringence_at_589_nm": 0.487, "abbe_number": 20, "onset_of_direct_absorption_at_1_per_μm_eV": 3.65, "onset_above_band_gap_eV": 0.06, "onset_of_direct_absorption_at_10_per_μm_eV": 4.58, "direct_absorption_at_589_nm_per_μm": 0, "efficiency_of_an_ideal_solar_cell_0.5_μm_thick_by_direct_absorption_percent": 0.6}, "ground_state": {"method": "r²SCAN+rVV10", "program": "dft", "energy_above_hull_meV_per_atom": 235, "magnetic_order": "none"}, "notes_on_the_results": {"notes": ["Every transition is moved up by 0.84 eV, which makes the least direct gap 3.65 eV, as in HSE06. The band gap in HSE06 is 3.60 eV, and without phonons nothing is absorbed between the two.", "The transition across r²SCAN+rVV10's least direct gap, at a point near k = (0.41, 0.33, 0), is weak: its Kane energy 2|p|²/m is 0.07 eV, as a mean over polarisations. The first transition at that point whose mean Kane energy is 1 eV or more lies 1.86 eV higher.", "The polarisations' onsets lie close together: their spread, from where one reaches 1 per μm to where all do, is 0.03 eV.", "Up to 11 eV, the mean ε₂, smoothed by 0.1 eV, has peaks of 0.46 at 3.7 eV, 6.1 at 5.5 eV and 6.6 at 6.2 eV."]}, "run_times": {"this_property": ["HSE06 single point with band energies (40 atoms, 36 k-points, bands at 8 k-points): 26 s on 32 vCPUs (AMD EPYC).", "r²SCAN+rVV10 single point with independent-particle optics (40 atoms, 48 k-points, 181 bands, k·p interpolation between the k-points): 42 s on 16 vCPUs (AMD EPYC).", "r²SCAN+rVV10 single point with independent-particle optics (40 atoms, 48 k-points, 1 k-point for the optics, 57 empty bands): 28 s on 16 vCPUs (AMD EPYC).", "Together these used 33 vCPU-minutes."]}}